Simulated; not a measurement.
{"formula": "Sr6RhGa2", "space_group": "P-62m", "property": "electric field gradients and quadrupole couplings", "method": {"name": "r²SCAN", "program": "dft", "known_error": "In our tests on 74 crystals, 83 quadrupole couplings of various elements lay typically 10% from the measured ones, and within 25% four times in five, though small ones can be far off."}, "notes": ["The gradients are for atoms at rest. Vzz is the tensor's principal value of largest size. A coupling is the size of eQVzz/h, for the isotope's tabulated quadrupole moment Q (Stone, IAEA, INDC(NDS)-0833, 2021). A site's number counts its element's sites in the structure's order."], "caution": "Some of these results are doubtful; see the notes after them.", "values": {"sites": {"Sr1": {"Vzz_1e21_V_per_m2": 6.71, "asymmetry": 0.26, "isotope": "87Sr", "quadrupole_coupling_size_MHz": 49.5, "highest_NQR_line_MHz": 8.2}, "Sr2": {"Vzz_1e21_V_per_m2": 1.58, "asymmetry": 0.36, "isotope": "87Sr", "quadrupole_coupling_size_MHz": 11.7, "highest_NQR_line_MHz": 1.92}, "Rh": {"Vzz_1e21_V_per_m2": 3.98, "asymmetry": 0.0}, "Ga": {"Vzz_1e21_V_per_m2": 8.89, "asymmetry": 0.0, "Vzz_axis": "along c", "isotope": "69Ga", "quadrupole_coupling_size_MHz": 36.8, "highest_NQR_line_MHz": 18.4}}}, "structure": {"cell": {"a": 8.94, "c": 4.44}, "sites": [["Sr", "3f", 0.414, 0, 0], ["Sr", "3g", 0.7589, 0, 0.5], ["Rh", "1a", 0, 0, 0], ["Ga", "2d", "1/3", "2/3", 0.5]], "relaxed_in": "r²SCAN", "starting_structure": "a calculated one from the Alexandria database"}, "ground_state": {"method": "r²SCAN", "program": "dft", "energy_above_hull_meV_per_atom": 85, "magnetic_order": "none"}, "notes_on_the_results": {"notes": ["By Löwdin's projections, Ga's p orbital along the axis of Vzz holds 0.66 electrons, and the two across it 0.91 each on average. These counts move charge from anions to cations, so they compare only between sites with like neighbours, and to about 0.03 electron. In our tests such counts followed large changes of a gradient, but not always those of about 10%.", "At Sr1, Sr2 and Rh, a coarser mesh of k-points may change the gradient by up to a quarter, or by 0.04 × 10²¹ V/m² where it is small."]}, "run_times": {"this_property": ["r²SCAN single point with electric field gradients (9 atoms, 1,539 k-points): 22 s on 16 vCPUs (AMD EPYC).", "r²SCAN single point with electric field gradients (9 atoms, 686 k-points): 29 s on 4 vCPUs (AMD EPYC).", "r²SCAN single point (9 atoms, 396 k-points): 40 s on 4 vCPUs (AMD EPYC).", "Together these used 10 vCPU-minutes."]}}